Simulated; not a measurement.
{"formula": "CuAu", "space_group": "Pm-3m", "property": "band gap", "method": {"name": "HSE06, without phonons or spin–orbit coupling", "program": "dft", "known_error": "In our tests HSE06 closed several narrow gaps, of up to 0.3 eV, and an optical one of 0.75 eV. A zero can also be false where the real crystal has a lower symmetry."}, "caution": "The crystal's structure or ground state is in some doubt; see the notes after the results.", "values": {"band_gap_eV": 0.0, "band_gap_with_spin_orbit_eV": null}, "structure": {"cell": {"a": 3.073}, "sites": [["Cu", "1a", 0, 0, 0], ["Au", "1b", 0.5, 0.5, 0.5]], "relaxed_in": "r²SCAN", "starting_structure": "a calculated one from the Alexandria database"}, "ground_state": {"method": "r²SCAN", "program": "dft", "energy_above_hull_meV_per_atom": 5, "band_gap_eV": 0.0, "band_gap_with_spin_orbit_eV": 0.0, "magnetic_order": "none"}, "notes_on_the_results": {"notes": ["HSE06 with spin–orbit coupling wasn't run, since so plain a metal would have no gap with it either.", "The remaining notes are on the crystal's structure and ground state.", "The crystal lies 5 meV per atom above another structure of this formula, a measured one (COD 9004223) in space group P4/mmm."]}, "run_times": {"this_property": ["HSE06 single point with band energies (2 atoms, 500 k-points, bands at 5 k-points): 7 s on 16 vCPUs (Intel Xeon)."]}}